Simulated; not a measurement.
{"formula": "ZnTa2O6", "space_group": "P4_2/mnm", "property": "the electronic and static permittivities, Born charges and optical vibrations at Γ", "method": {"name": "the dielectric response, starting from the crystal as relaxed in HSEsol", "program": "our DFT code", "run_in": "HSEsol", "by_quantity": ["birefringence: HSEsol, of the electrons alone, at long wavelengths; in size", "refractive index: HSEsol, of the electrons alone, at long wavelengths"], "in_general": "Perturbation theory gives the electronic permittivity and, except in most magnets, the Born charges. Where it can't take the ground state's functional, another stands in. Harmonic vibrations give the ions' part. Against measurements, r²SCAN's electronic permittivity was typically 5% off (HSE06's 2%), at worst 31% high or 66% low, and the top frequency 3%. Across 120 crystals, r²SCAN's static permittivity was typically 4% off below 20, and 21% above. Our DFT code gives the electrons' response and force constants. A repeat uses VASP. Our own scripts take slopes where runs give only forces or Berry phases, impose symmetry and sum rules, find the modes, and apply Gonze and Lee's formulas.", "caveats": ["Our DFT code calculated the response to a field and the vibrations at Γ by perturbation theory in HSEsol, for the relaxed crystal. The force constants come from a coarser k-mesh than usual, and are corrected by the change that r²SCAN shows between the two. The field's k-mesh was a little too coarse. So the response is corrected by two thirds of the change that r²SCAN shows from that mesh to a converged one, since HSE06's electronic permittivity changed by about that share in our tests.", "Those differ slightly, which adds to the error of any difference between the runs, and can by itself fail a check.", "This is the trirutile form. The usual form is orthorhombic, so a measurement may be of that."]}, "values": {"electronic_permittivity": 4.72, "static_permittivity": 35.4, "refractive_index": 2.173, "birefringence": 0.078, "lowest_optical_vibration_at_Γ_in_cm⁻¹": 36, "highest_vibration_at_Γ_without_the_longitudinal_shift_in_cm⁻¹": 919, "highest_vibration_at_Γ_with_the_longitudinal_shift_in_cm⁻¹": 919}, "structure": {"cell": {"a": 4.708, "c": 9.13}, "sites": [["Zn", "2a", 0, 0, 0], ["Ta", "4e", 0, 0, 0.332], ["O", "4f", 0.3114, 0.3114, 0], ["O", "8j", 0.2957, 0.2957, 0.3229]], "relaxed_in": "HSEsol", "starting_structure": "a calculated one from the Materials Cloud three-dimensional crystals database, as copied in the data set Massive Atomic Diversity"}, "notes_on_the_results": {"notes": ["Our DFT code calculated the response to a field and the vibrations at Γ by perturbation theory in HSEsol, for the relaxed crystal. The force constants come from a coarser k-mesh than usual, and are corrected by the change that r²SCAN shows between the two. The field's k-mesh was a little too coarse. So the response is corrected by two thirds of the change that r²SCAN shows from that mesh to a converged one, since HSE06's electronic permittivity changed by about that share in our tests. Uncorrected, its mean is 4.70.", "Electronic permittivity ε∞, with the ions held: 4.61 in the plane of a and b and 4.95 along c, with a mean of 4.72. Well below the gap and above the vibrations, the mean gives a refractive index of 2.173, and the birefringence is 0.078, with the higher index for a field along c.", "Born charges in e, as means over directions: Zn +2.63 (principal values +2.28, +2.79 and +2.84), Ta +7.19 (principal values +6.16, +7.68 and +7.73), O1 −2.66 (principal values −3.97, −2.78 and −1.25), O2 −2.92 (principal values −5.30, −2.12 and −1.34).", "Static permittivity, with the ions free and the cell held: 36.4 in the plane of a and b and 33.6 along c, with a mean of 35.4. Of the 30.7 that the ions add to the mean, 12.6 comes from the vibration at 209 cm⁻¹ (kinetic energy 72% O and 22% Ta), 7.68 from that at 279 cm⁻¹ (73% O and 25% Ta) and 3.85 from that at 159 cm⁻¹ (81% Zn and 11% O). The lowest vibration that adds 0.1 or more is at 97 cm⁻¹ (77% Zn and 21% Ta), and adds 0.52. The polar vibrations' mean frequency, weighted by what each adds and taken over inverse squares, is 214 cm⁻¹.", "Optical vibrations at Γ, without the longitudinal shift, run from 36 to 919 cm⁻¹, and number 51. The lowest one's kinetic energy is 99% Ta, and the highest one's 99% O. With the field that a long polar wave brings, the polar vibrations reach 909 cm⁻¹ at most, so the highest frequency is still the 919 of one that isn't polar."]}, "run_times": {"this_calculation": ["Our DFT code, HSEsol DFPT Γ-point phonons with their ground state (18 atoms, 18 k-points): 5.0 min on 16 vCPUs (AMD EPYC).", "Our DFT code, r²SCAN DFPT Γ-point phonons with their ground state (18 atoms, 18 k-points): 44 s on 4 vCPUs (Intel Xeon).", "Our DFT code, r²SCAN DFPT Γ-point phonons with their ground state (18 atoms, 75 k-points): 20 s on 16 vCPUs (AMD EPYC).", "Our DFT code, HSEsol single point (18 atoms, 18 k-points): 13 s on 16 vCPUs (AMD EPYC).", "Our DFT code, HSEsol DFPT permittivity and Born charges with their ground state (18 atoms, 18 k-points): 2.1 min on 16 vCPUs (AMD EPYC).", "Our DFT code, r²SCAN DFPT permittivity and Born charges with their ground state (18 atoms, 18 k-points): 68 s on 4 vCPUs (Intel Xeon).", "Our DFT code, r²SCAN DFPT permittivity and Born charges with their ground state (18 atoms, 75 k-points, 75-point k-mesh for the density and further k-points of its own for the field's response): 7 s on 16 vCPUs (AMD EPYC).", "Together these used 2.2 vCPU-hours."]}}